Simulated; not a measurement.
{"formula": "AgUNbO6", "space_group": "P-31c", "property": "Bader charges", "method": {"name": "r²SCAN, with Bader's analysis of the density", "program": "our DFT code", "known_error": "In our tests on over 100 crystals, our DFT code's and VASP's mean charges of an element differed by 0.01 e in the median, and by about 0.3 e at most, in perchlorates, where our DFT code's match a calculation with all the electrons."}, "notes": ["A Bader charge is not an oxidation state: in a salt it's usually smaller, and in an alloy it also counts how the atoms share the space.", "Our own script averages the atoms' charges, and gives any maximum of the density on a bond between two like atoms of a non-metal or metalloid to those atoms.", "The values leave out spin–orbit coupling.", "The remaining notes are on the crystal's structure and ground state.", "Where empty 5f levels set the gap, that in r²SCAN can be far narrower than a hybrid functional's, and we haven't tested it against measurement.", "With spin–orbit coupling a gap in r²SCAN is usually too narrow, so it needn't be nearer the real one than the gap without."], "values": {"mean_charges_e": {"Ag": 0.82, "U": 2.97, "Nb": 2.8, "O": -1.1}, "mean_basin_volumes_Å3": {"Ag": 18.9, "U": 14.7, "Nb": 9.3, "O": 14.3}}, "structure": {"cell": {"a": 5.545, "c": 9.662}, "sites": [["Ag", "2b", 0, 0, 0], ["U", "2c", "1/3", "2/3", 0.25], ["Nb", "2d", "2/3", "1/3", 0.25], ["O", "12i", 0.0118, 0.3803, 0.6408]], "relaxed_in": "r²SCAN", "starting_structure": "a calculated one from the Alexandria database"}, "ground_state": {"method": "r²SCAN", "program": "our DFT code", "energy_above_hull_meV_per_atom": 53, "magnetic_order": "none"}, "run_times": {"this_property": ["Our DFT code, r²SCAN single point with Bader charges (18 atoms, 196 k-points): 19 s on 4 vCPUs (AMD EPYC)."]}}